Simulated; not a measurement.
{"formula": "ScPtAg", "space_group": "Cmcm", "property": "relaxed structure and formation energy", "method": {"name": "r²SCAN", "program": "our DFT code", "known_error": "On alloys and other crystals with few anions or none in our tests, it missed measured formation enthalpies by 0.05 eV per atom and volumes by 1.5% on average. Its competing phases and elements may have used any of our builds. Put on one zero, their energies agreed within 0.13 meV per atom in nine of ten, but about one magnetic run in fifty ended in another state."}, "notes": ["A learned potential took the relaxation's first steps, and DFT finished it. No distortion of lower symmetry was looked for, except any that an order of spins or orbitals brings, so the crystal may be unstable against one.", "The values with spin–orbit coupling rest on a further run, with no atom moved. All the others leave it out. In our tests on six compounds, our DFT code and VASP differed by 0.01 eV per atom on average in the coupling's effect on the formation energy.", "The hull is built from a list of measured and predicted phases of these elements, in the same method. Most of those were relaxed by a learned potential and then loosely by DFT, which in a few left the potential's cell as it was.", "In our tests the cohesive energies of 22 transition metals missed by 0.4 eV per atom on average, and a compound carries its elements' errors in proportion.", "The states at the Fermi level are averaged over about 0.1 eV.", "The formation energy is relative to hcp Sc (ferromagnetic in r²SCAN, unlike the real metal; the moments lower that metal by about 40 meV per Sc atom), fcc Pt and fcc Ag.", "Our list of phases has no other structure of this formula, so none was compared."], "structure": {"cell": {"a": 3.458, "b": 13.921, "c": 4.358}, "sites": [["Sc", "4c", 0, 0.0878, 0.25], ["Pt", "4c", 0, 0.429, 0.25], ["Ag", "4c", 0, 0.7603, 0.25]], "relaxed_in": "r²SCAN", "before_relaxation": {"source": "a calculated one from the Alexandria database", "space_group": "Cmcm", "cell": {"a": 3.515, "b": 13.915, "c": 4.376}, "sites": [["Sc", "4c", 0, 0.0877, 0.25], ["Pt", "4c", 0, 0.4288, 0.25], ["Ag", "4c", 0, 0.7594, 0.25]]}}, "values": {"formation_energy_eV_per_atom": -0.824, "energy_above_hull_meV_per_atom": 55, "cohesive_energy_eV_per_atom": 5.02, "band_gap_eV": 0.0, "states_at_fermi_level_per_eV_per_atom": 0.47, "unenhanced_sommerfeld_coefficient_mJ_per_K2_per_mol_of_atoms": 1.11, "density_g_per_cm3": 11.02, "volume_Å3_per_atom": 17.48, "magnetic_order": "none", "formation_energy_with_spin_orbit_eV_per_atom": -0.81, "band_gap_with_spin_orbit_eV": 0.0, "states_at_fermi_level_with_spin_orbit_per_eV_per_atom": 0.42, "dimensions_of_bonding": 3, "is_polar": false, "nearest_neighbours_Å": {"Sc–Pt": 2.79, "Ag–Ag": 2.8}, "neighbours": {"Sc": "6 Pt (4 at 2.79 and 2 at 2.81 Å), 4 Ag (2 at 2.96 and 2 at 3.04 Å) and 4 Sc (2 at 3.28 and 2 at 3.46 Å)", "Pt": "6 Sc (4 at 2.79 and 2 at 2.81 Å), 2 Ag at 2.92 Å and 2 Pt at 2.94 Å", "Ag": "4 Ag at 2.80 Å, 2 Pt at 2.92 Å and 4 Sc (2 at 2.96 and 2 at 3.04 Å)"}, "lowest_mixture_of_other_formulas": [{"formula": "ScPt", "space_group": "Cmcm", "share_of_atoms": 0.667, "formation_energy_eV_per_atom": -1.32, "structure_is_from": "OQMD"}, {"formula": "Ag", "share_of_atoms": 0.333}], "energy_above_that_mixture_meV_per_atom": 55}, "notes_on_the_results": {"notes": ["The ScPt in the mixture lies 15 meV per atom below a measured form, which is in space group Pm-3m (COD 1523662).", "No lower state came from starting with parallel or opposed spins."]}, "run_times": {"relaxation_and_ground_state": ["The learned potential PET-MAD, first guess at the structure, which DFT may not use (6 atoms): 16 s on 4 vCPUs (AMD EPYC).", "Our DFT code, r²SCAN single point, 9 runs: from 11 s (6 atoms, 336 k-points, light settings) to 31 s (12 atoms, 168 k-points, spin-polarised, light settings) on 4 vCPUs (AMD EPYC), summing to 2.6 min.", "Our DFT code, r²SCAN single point, 2 runs (12 atoms, 168 k-points, spin-polarised, light settings): 11 to 12 s each on 16 vCPUs (AMD EPYC).", "Our DFT code, r²SCAN relaxation (6 atoms, 400 k-points, 7 steps): 23 s on 4 vCPUs (AMD EPYC).", "Our DFT code, r²SCAN relaxation (6 atoms, 900 k-points, 6 steps): 13 s on 16 vCPUs (AMD EPYC).", "Our DFT code, r²SCAN single point with band energies (6 atoms, 450 k-points, bands at 352 k-points): 8 s on 16 vCPUs (AMD EPYC).", "Our DFT code, r²SCAN single point with density of states (6 atoms, 288 k-points, 2,304-point k-mesh for the density of states): 8 s on 16 vCPUs (AMD EPYC).", "Our DFT code, r²SCAN+SOC single point with density of states (6 atoms, 288 k-points, 2,304-point k-mesh for the density of states): 15 s on 16 vCPUs (AMD EPYC).", "Together these used 31 vCPU-minutes."]}}